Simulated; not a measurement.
{"formula": "TlCu2AsCl6", "space_group": "R-3", "property": "band gap", "method": {"name": "HSE06, without phonons or spin–orbit coupling, but for the values that name the coupling", "program": "dft", "known_error": "In our tests on 80 compounds of Cu or Ag, HSE06 missed the measured gap by 0.35 eV on average, and was usually too narrow."}, "notes": ["HSE06's band edges were sought on its k-mesh, at points where the ground state's bands lie at or near their edges, and where its own levels pointed to a narrower gap. So a place that symmetry doesn't fix is usually taken from those bands, and is only rough.", "The change that spin–orbit coupling makes to the gap is from HSE06 made self-consistent with it.", "In our tests on five halides of Tl or Pb, HSE06's gap with the coupling was 0.4 to 1.0 eV narrower than the measured one.", "Coordinates of k are in the reciprocal axes of the conventional cell.", "The remaining notes are on the crystal's structure and ground state.", "r²SCAN binds monovalent Cu in halides too weakly against divalent Cu and the metal, by 0.3 to 0.5 eV for each Cu atom in our tests against measurement. So it makes the real CuCl, CuBr and CuI unstable, and halides with less Cu too stable."], "values": {"band_gap_eV": 3.03, "gap_type": "indirect", "valence_top_at": "near k = (0.37, 0.33, 0.13)", "conduction_bottom_at": "Γ", "least_direct_gap_eV": 3.11, "least_direct_gap_at": "zone-boundary point k = (0, 0.5, 1)", "band_gap_with_spin_orbit_eV": 2.94, "least_direct_gap_with_spin_orbit_eV": 3.01}, "structure": {"cell": {"a": 6.785, "c": 19.319}, "sites": [["Tl", "3a", 0, 0, 0], ["Cu", "6c", 0, 0, 0.234], ["As", "3b", 0, 0, 0.5], ["Cl", "18f", 0.0131, 0.383, 0.0918]], "relaxed_in": "r²SCAN+rVV10", "starting_structure": "a calculated one from the Alexandria database"}, "ground_state": {"method": "r²SCAN+rVV10", "program": "dft", "energy_above_hull_meV_per_atom": 94, "band_gap_eV": 1.92, "band_gap_with_spin_orbit_eV": 1.81, "magnetic_order": "none"}, "run_times": {"this_property": ["HSE06 single point with band energies, 2 runs (10 atoms): 9 s (16 k-points, bands at 1 k-point) and 32 s (50 k-points, bands at 3 k-points) on 16 vCPUs (Intel Xeon).", "HSE06+SOC single point with band energies (10 atoms, 16 k-points, bands at 1 k-point): 60 s on 16 vCPUs (Intel Xeon).", "Together these used 27 vCPU-minutes."]}}